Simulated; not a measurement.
{"formula": "Cs2N2Br", "space_group": "C2/m", "property": "band gap", "method": {"name": "HSE06, without phonons or spin–orbit coupling", "program": "dft", "known_error": "We have no test on such magnets, and in our tests on 44 magnetic insulators of 3d metals HSE06 missed the measured gap by 0.7 eV on average."}, "notes": ["Whether the gap is direct is judged in the zone of the magnetic cell, which is twice as large as the crystal's primitive cell and folds its bands.", "The remaining notes are on the crystal's structure and ground state.", "r²SCAN+rVV10 can choose the wrong magnetic order, or give one to a crystal that really has none."], "caution": "The crystal's structure or ground state is in some doubt; see the notes after the results.", "structure": {"cell": {"a": 8.342, "b": 5.018, "c": 8.912, "beta": 114.9}, "sites": [["Cs", "4i", 0.2217, 0, 0.7314], ["N", "4i", 0.4553, 0, 0.5355], ["Br", "2a", 0, 0, 0]], "relaxed_in": "r²SCAN+rVV10", "starting_structure": "a calculated one from the Alexandria database"}, "values": {"band_gap_eV": 1.2, "gap_type": "indirect", "least_direct_gap_eV": 1.54, "sizes_of_the_largest_moments_within_atomic_spheres_μB": {"N": 0.14}}, "ground_state": {"method": "r²SCAN+rVV10", "program": "dft", "energy_above_hull_meV_per_atom": 35, "band_gap_eV": 0.3, "magnetic_order": "antiferromagnetic"}, "notes_on_the_results": {"notes": ["The remaining notes are on the crystal's structure and ground state.", "In its magnetic order, a distortion strains the crystal by up to 0.4%, which is averaged out in the structure that is given."]}, "run_times": {"this_property": ["HSE06 single point with band energies (10 atoms, 24 k-points, bands at 6 k-points, spin-polarised): 44 s on 16 vCPUs (Intel Xeon)."]}}